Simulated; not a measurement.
{"formula": "Tl3IBr2", "space_group": "P-3m1", "property": "electric field gradients and quadrupole couplings", "method": {"name": "r²SCAN+rVV10", "program": "dft", "known_error": "In our tests on 74 crystals, 83 quadrupole couplings of various elements lay typically 10% from the measured ones, and within 25% four times in five, though small ones can be far off."}, "notes": ["The gradients are for atoms at rest. Vzz is the tensor's principal value of largest size. A coupling is the size of eQVzz/h, for the isotope's tabulated quadrupole moment Q (Stone, IAEA, INDC(NDS)-0833, 2021). A site's number counts its element's sites in the structure's order.", "Spin–orbit coupling is left out, which can move the gradients at and beside Tl and I. In our tests it moved some heavy elements' by next to nothing, and Bi's in Bi₂Se₃ by over half.", "We haven't compared a gradient at Tl1 and Tl2 with measurement, so the known error doesn't cover it.", "The remaining notes are on the crystal's structure and ground state.", "Without spin–orbit coupling, the gap in r²SCAN+rVV10 of a halide of Tl or Pb is typically about 10% too narrow.", "With spin–orbit coupling a gap in r²SCAN+rVV10 is usually too narrow, so it needn't be nearer the real one than the gap without."], "values": {"sites": {"Tl1": {"Vzz_1e21_V_per_m2": 1.75, "asymmetry": 0.0}, "Tl2": {"Vzz_1e21_V_per_m2": -0.23, "asymmetry": 0.0}, "I": {"Vzz_1e21_V_per_m2": 3.08, "asymmetry": 0.0, "isotope": "127I", "quadrupole_coupling_size_MHz": 51.2, "highest_NQR_line_MHz": 15.4}, "Br": {"Vzz_1e21_V_per_m2": -1.34, "asymmetry": 0.0, "Vzz_axis": "along c", "isotope": "79Br", "quadrupole_coupling_size_MHz": 9.99, "highest_NQR_line_MHz": 5.0}}}, "structure": {"cell": {"a": 4.773, "c": 11.507}, "sites": [["Tl", "1a", 0, 0, 0], ["Tl", "2d", "1/3", "2/3", 0.3169], ["I", "1b", 0, 0, 0.5], ["Br", "2d", "1/3", "2/3", 0.8411]], "relaxed_in": "r²SCAN+rVV10", "starting_structure": "a guess, made by putting other elements into another crystal's structure, and relaxing or resizing it with learned potentials"}, "ground_state": {"method": "r²SCAN+rVV10", "program": "dft", "energy_above_hull_meV_per_atom": 30, "magnetic_order": "none"}, "notes_on_the_results": {"notes": ["By Löwdin's projections, Br's p orbital along the axis of Vzz holds 1.80 electrons, and the two across it 1.78 each on average. These counts move charge from anions to cations, so they compare only between sites with like neighbours, and to about 0.03 electron. In our tests an imbalance of under 0.2 electron followed the gradient poorly."]}, "run_times": {"this_property": ["r²SCAN+rVV10 single point with electric field gradients (6 atoms, 243 k-points): 23 s on 4 vCPUs (Intel Xeon).", "r²SCAN+rVV10 single point (6 atoms, 243 k-points): 28 s on 4 vCPUs (Intel Xeon).", "Together these used 3.4 vCPU-minutes."]}}